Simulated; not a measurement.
{"formula": "Te2SeO7", "space_group": "Pmn2_1", "property": "point defect", "of": {"defect": "interstitial Te"}, "method": {"name": "DD-RSH-CAM supercell at one k-point, with the atoms held where r²SCAN+rVV10 left them after a search in PBEsol, and corrected for its size", "program": "VASP 6.6.1, with our DFT code for the band gap and the permittivities, and pydefect 0.10.1 for the correction"}, "notes": ["Charges from +4 to 0 were calculated, in a supercell of 80 atoms whose images lie 11.3 Å apart. There, at one mean-value k-point, away from Γ, VASP relaxed 19 defect structures with PBEsol, and then, with r²SCAN+rVV10, the best at each charge that the defect held. A relaxation stops, often at its first step in the second functional, once it is predicted to gain under 4 meV more in the first or 8 meV in the second, and that gain is counted. One that runs out of steps may have up to 50 meV left. The size correction (after Kumagai and Oba) uses a static permittivity of 12.2 to 15.3 by axis.", "VASP then ran DD-RSH-CAM on four of the defect's structures and on the perfect cell, with the atoms held. Those are the states that were stable in r²SCAN or might become so, and the hybrid hasn't tested any other charge. The valence-band top is the perfect cell's highest level, moved by r²SCAN's step from its k-point to the true top, and the gap of 5.9 eV is DD-RSH-CAM's by our DFT code. These values leave out spin–orbit coupling, which narrows the ground state's gap by 0.04 eV. DD-RSH-CAM's share of exact exchange falls from 100% at short range to 25% at long range, which is the inverse of the crystal's electronic permittivity, and is half way between at 0.4 Å.", "Only its likeliest places were calculated, so a lower one may have been missed. Only the nearest neighbours are listed, so longer bonds may be left out.", "In our tests on nine oxides of Zn, Cd or main-group metals, DD-RSH-CAM's gap was always wider than the measured one, by 0.7 eV on average. So this gap may be too wide, and levels may lie nearer one edge or both than is given.", "The remaining notes are on the crystal's structure and ground state.", "The gap in r²SCAN+rVV10 is typically 20 to 30% too narrow, by our tests."], "caution": "Some of these results are doubtful; see the notes after them.", "structure": {"cell": {"a": 8.577, "b": 7.371, "c": 4.768}, "sites": [["Te", "4b", 0.2062, 0.1709, 0], ["Se", "2a", 0, 0.4595, 0.4315], ["O", "2a", 0, 0.103, 0.1293], ["O", "2a", 0, 0.3027, 0.6792], ["O", "2a", 0, 0.6649, 0.5561], ["O", "4b", 0.1588, 0.431, 0.2363], ["O", "4b", 0.2147, 0.9165, 0.8469]], "relaxed_in": "r²SCAN+rVV10", "starting_structure": "a calculated one from the Open Quantum Materials Database"}, "values": {"host_band_gap_eV": 5.86, "stable_charges": null, "transition_levels": [{"charges": "+4/+2", "above_valence_band_eV": null, "below_conduction_band_eV": null}, {"charges": "+2/0", "above_valence_band_eV": null, "below_conduction_band_eV": null}]}, "ground_state": {"method": "r²SCAN+rVV10", "program": "our DFT code", "energy_above_hull_meV_per_atom": 37, "magnetic_order": "none"}, "notes_on_the_results": {"notes": ["The study in r²SCAN has these doubts. At a charge of +4, but for the move of the valence-band top to HSE06's, holes are bound hardly more deeply than in the perfect crystal, if at all, and may lie on the host. So that charge isn't counted. Whether a charge more positive than +2 is stable isn't known, since that turns on an energy that this method can't give. The hybrid ran only on its structures, so a level beside a charge of +4 isn't settled here either.", "As the Fermi level rises through the gap, the defect's charge seems to go from +4 to +2, then 0. (+4/+2) isn't settled: at a charge of +3, the search for a trapped electron found only one that has at most a quarter of its orbital on any one atom, and whose depth this method can't give. Such a carrier can still be a small polaron that one atom shares with its neighbours. By r²SCAN or r²SCAN+rVV10, with the self-interaction taken out, most that we examined had over two thirds of their orbital on seven atoms. Whatever that state's energy, the charges +4 and +2 cross 2.01 eV above the valence-band top and 3.85 eV below the conduction-band bottom. The charge of +2 may not be stable at all, since the state at a charge of +3 may lie lower. (+2/0) isn't settled, and came out 3.03 eV above the valence-band top and 2.84 eV below the conduction-band bottom. It takes more than one electron at once (negative U), and there the charge +1 lies 0.59 eV higher. No negative state was found to be stable in the gap.", "Counting from the valence-band top, the study from r²SCAN+rVV10's energies, in HSE06's gap of 4.5 eV, has (+4/+2) unsettled at 0.97 eV; (+2/+1) at 2.27 eV; (+1/0) at 2.36 eV. That puts (+2/+1) 2.28 eV and (+1/0) 2.19 eV below HSE06's conduction-band bottom. Not all of that study's levels are settled.", "At a charge of +4, it has 4 O at 1.92 to 2.14 Å. At a charge of +2, it has 4 O at 1.85 to 2.07 Å, and one O atom has moved 1.2 Å off its site. At a charge of 0, it has 2 O at 1.94 to 2.12 Å, and one O atom has moved 1.1 Å off its site.", "At a charge of +2, DD-RSH-CAM leaves a force of 2.9 eV/Å, net of any in the perfect cell, on an atom, so that state might gain up to some tenths of an eV by relaxing.", "No run was made at a negative charge, since the search stops where PBEsol shows no level of the defect's own for more electrons, so such a state isn't ruled out. The search stops at a charge of +4, though the defect has more electrons to lose. So a level may be missing where the Fermi level is low."], "on_the_method": {"known_error": "This sort of defect wasn't checked systematically, but donors' levels deeper than 0.1 eV were 0.4 eV from measured ones on average, and anion vacancies' 0.2 eV."}}, "run_times": {"this_property": ["Our DFT code, r²SCAN DFPT permittivity and Born charges with their ground state (20 atoms, 45 k-points, further k-points of its own for the field's response): 19 s on 16 vCPUs (AMD EPYC).", "Our DFT code, RPA@r²SCAN dielectric matrix at one q-point with its ground state (20 atoms, 2 k-points, 1,257 empty bands, 150 eV screening cutoff): 36 s on 16 vCPUs (AMD EPYC).", "Our DFT code, DD-RSH-CAM single point (20 atoms, 24 k-points): 78 s on 16 vCPUs (AMD EPYC).", "Our DFT code, DD-RSH-CAM's screened stand-in single point with band energies (20 atoms, 24 k-points, bands at 4 k-points): 1.9 min on 16 vCPUs (AMD EPYC).", "Our DFT code, r²SCAN single point, 2 runs (20 atoms): 11 s (45 k-points) and 34 s (144 k-points) on 4 vCPUs (Intel Xeon).", "Our DFT code, r²SCAN single point with band energies, 2 runs (20 atoms, 45 k-points): 14 s (bands at 47 k-points) and 17 s (bands at 64 k-points) on 16 vCPUs (AMD EPYC).", "Our DFT code, r²SCAN single point with band energies, 2 runs (20 atoms): 16 s (72 k-points, bands at 4 k-points) and 23 s (45 k-points, bands at 10 k-points) on 4 vCPUs (AMD EPYC).", "Our DFT code, HSE06 single point with band energies (20 atoms, 24 k-points, bands at 4 k-points): 1.8 min on 16 vCPUs (AMD EPYC).", "Our DFT code, r²SCAN DFPT Γ-point phonons, permittivity and Born charges with their ground state (20 atoms, 45 k-points, further k-points of its own for the field's response): 56 s on 16 vCPUs (AMD EPYC).", "pydefect, finite-size charge corrections, 27 runs: 2 to 4 s each on 4 vCPUs, summing to 62 s.", "Its runs, timed or not, include those on the perfect crystal, and the semilocal search for the defect's structures."]}}